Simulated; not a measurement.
{"formula": "CuGa5O8", "space_group": "F-43m", "property": "relaxed structure and formation energy", "method": {"name": "r²SCAN", "program": "dft", "known_error": "On oxides and halides in our tests, it missed measured formation enthalpies by 0.07 eV per atom and volumes by 1% on average. Its competing phases and elements may have used any of our builds. Put on one zero, their energies agreed within 0.13 meV per atom in nine of ten, but about one magnetic run in fifty ended in another state."}, "notes": ["A learned potential took the relaxation's first steps, and DFT finished it. No distortion of lower symmetry was looked for, except any that an order of spins or orbitals brings, so the crystal may be unstable against one.", "The hull is built from a list of measured and predicted phases of these elements, in the same method. Most of those were relaxed by a learned potential and then loosely by DFT, which in a few left the potential's cell as it was.", "In our tests the cohesive energies of 22 transition metals missed by 0.4 eV per atom on average, and a compound carries its elements' errors in proportion.", "A label such as Ga1 counts that element's sites, in the structure's order.", "The formation energy is relative to fcc Cu, α-Ga and O₂ molecules.", "Our list of phases has no other structure of this formula, so none was compared.", "r²SCAN binds monovalent Cu in oxides too weakly against divalent Cu and the metal, by about 0.1 eV for each Cu atom in our test against measurement. So it makes Cu₂O unstable against CuO and Cu, though the real one is stable.", "r²SCAN puts Cu's and Ag's filled d levels too high, so such a compound's gap is typically 0.8 to 1.5 eV too narrow, and can close."], "caution": "Some of these results are doubtful; see the notes after them.", "structure": {"cell": {"a": 8.326}, "sites": [["Cu", "4a", 0, 0, 0], ["Ga", "4c", 0.25, 0.25, 0.25], ["Ga", "16e", 0.6284, 0.6284, 0.6284], ["O", "16e", 0.3833, 0.3833, 0.3833], ["O", "16e", 0.862, 0.862, 0.862]], "relaxed_in": "r²SCAN", "before_relaxation": {"source": "a calculated one from the Alexandria database", "space_group": "F-43m", "cell": {"a": 8.455}, "sites": [["Cu", "4a", 0, 0, 0], ["Ga", "4c", 0.25, 0.25, 0.25], ["Ga", "16e", 0.6284, 0.6284, 0.6284], ["O", "16e", 0.3835, 0.3835, 0.3835], ["O", "16e", 0.8624, 0.8624, 0.8624]]}}, "values": {"formation_energy_eV_per_atom": -1.84, "energy_above_hull_meV_per_atom": 82, "cohesive_energy_eV_per_atom": 4.76, "band_gap_eV": 0.0, "states_at_fermi_level_per_eV_per_atom": 0.21, "unenhanced_sommerfeld_coefficient_mJ_per_K2_per_mol_of_atoms": 0.5, "density_g_per_cm3": 6.22, "volume_Å3_per_atom": 10.31, "magnetic_order": "none", "dimensions_of_bonding": 3, "is_polar": false, "nearest_neighbours_Å": {"Ga–O": 1.92, "Cu–O": 1.99}, "neighbours": {"Cu": "4 O at 1.99 Å [CuO₄ tetrahedron]", "Ga1": "4 O at 1.92 Å [GaO₄ tetrahedron]", "Ga2": "6 O (3 at 1.95 and 3 at 2.05 Å) [GaO₆ octahedron, angles 84 to 95°]", "O1": "4 Ga (1 at 1.92 and 3 at 2.05 Å)", "O2": "3 Ga at 1.95 Å and 1 Cu at 1.99 Å"}, "shortest_distances_of_other_pairs_Å": {"Ga–Ga": 2.86, "Cu–Ga": 3.44}, "lowest_mixture_of_other_formulas": [{"formula": "Ga2O3", "space_group": "C2/m", "share_of_atoms": 0.714, "formation_energy_eV_per_atom": -2.087, "structure_is_from": "the Materials Project"}, {"formula": "CuGaO2", "space_group": "R-3m", "share_of_atoms": 0.286, "formation_energy_eV_per_atom": -1.509, "structure_is_from": "the Materials Project"}], "energy_above_that_mixture_meV_per_atom": 82}, "notes_on_the_results": {"notes": ["The states at the Fermi level are averaged over about 0.1 eV. Its bands overlap so little that this average may be what gives it most of them, so they and the Sommerfeld coefficient are only rough.", "Through its 4 O, Cu shares corners with 12 Ga. Through its 4 O, Ga1 shares corners with 12 Ga (Ga–O–Ga 121°). Through its 6 O, Ga2 shares edges with 6 Ga, and corners with 3 Cu and 3 Ga (Ga–O–Ga 121°).", "No lower state came from starting with parallel spins.", "It has no gap, as the valence and conduction bands overlap, by at least 0.06 eV."]}, "run_times": {"relaxation_and_ground_state": ["The learned potential PET-MAD, first guess at the structure, which DFT may not use (14 atoms): 19 s on 4 vCPUs (Intel Xeon).", "r²SCAN single point, 4 runs (14 atoms): from 6 s (5×5×5 k-mesh, light settings) to 11 s (9×9×9 k-mesh) on 4 vCPUs, summing to 34 s.", "r²SCAN relaxation (14 atoms, 7×7×7 k-mesh, 4 steps): 18 s on 4 vCPUs (Intel Xeon 6975P-C).", "r²SCAN single point (14 atoms, 5×5×5 k-mesh, spin-polarised, light settings): 6 s on 4 vCPUs (AMD EPYC 9R45).", "r²SCAN single point with band energies, 2 runs (14 atoms, 7×7×7 k-mesh): 24 s (bands at 68 k-points) and 24 s (bands at 9 k-points) on 4 vCPUs (Intel Xeon).", "r²SCAN single point with band energies (14 atoms, 7×7×7 k-mesh, bands at 177 k-points): 8 s on 16 vCPUs (AMD EPYC).", "Together these used 10 vCPU-minutes."]}}